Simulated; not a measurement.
{"formula": "Ni3Sb", "space_group": "Pm-3m", "property": "plasma frequency and Fermi velocity", "method": {"name": "r²SCAN", "program": "The DFT code and BoltzTraP2 26.3.1", "known_error": "In our tests on 28 metals, its plasma frequencies missed the measured ones by 13% in the median and were mostly too high, most of all in the magnets Fe and FeSn, at 1.7 and 2.6 times the measured."}, "notes": ["BoltzTraP2 interpolated the bands from 168 irreducible k-points. The sums over the Fermi surface are at 300 K, without spin–orbit coupling. The plasma frequency is Drude's, unscreened. All electrons are taken to have one mean free path λ, which isn't calculated. Correlations that make electrons heavier are left out.", "These are the figures of the magnetic order that is given, and can change much with that order."], "caution": "The crystal's structure or ground state is in some doubt; see the notes after the results.", "values": {"plasma_frequency_eV": 4.25, "rms_fermi_velocity_1e5_m_per_s": 3.23, "resistivity_times_mean_free_path_1e-16_ohm_m2": 9.84, "spin_polarisation_of_current_percent": 43}, "structure": {"cell": {"a": 3.693}, "sites": [["Ni", "3c", 0, 0.5, 0.5], ["Sb", "1a", 0, 0, 0]], "relaxed_in": "r²SCAN", "starting_structure": "a calculated one from the Open Quantum Materials Database"}, "ground_state": {"method": "r²SCAN", "program": "dft", "energy_above_hull_meV_per_atom": 40, "magnetic_order": "ferromagnetic", "kind_of_order_is_decided_in_this_method": false}, "notes_on_the_results": {"notes": ["The mean plasma frequency is 3.59 eV for the majority spin and 2.27 eV for the minority spin, which add in squares. In these sums the two spins have 0.53 and 0.30 states per eV and atom, with root-mean-square velocities of 3.42 and 2.86 × 10⁵ m/s. With one relaxation time, the current's spin polarisation is 43%, in favour of the majority spin.", "The remaining notes are on the crystal's structure and ground state.", "Another structure of this formula, one built by analogy with a form of Pt₃Sb, in space group I4/mmm, lies 19 meV per atom below the crystal.", "Another structure of this formula, a measured one (COD 1537947) in space group Pmmn, lies 12 meV per atom below the crystal.", "The magnetic order is undecided, since the lowest states are too close to rank with confidence. DFT often gives a metal weak moments that the real one lacks, so this one's may not be real."]}, "run_times": {"this_property": ["r²SCAN single point with band energies, 3 runs (4 atoms, 4,394 k-points, spin-polarised): from 22 s (bands at 168 k-points) to 57 s (bands at 320 k-points) on 4 vCPUs (Intel Xeon), summing to 1.9 min.", "BoltzTraP2, band interpolation and Boltzmann transport, 2 runs (4 atoms, 8 bands): 13 s (70 irreducible k-points) and 13 s (168 irreducible k-points) on 4 vCPUs (Intel Xeon).", "Together these used 9.2 vCPU-minutes."]}}